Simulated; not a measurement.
{"formula": "SrZnAl3", "space_group": "I4mm", "property": "plasma frequency and Fermi velocity", "method": {"name": "r²SCAN", "program": "The DFT code and BoltzTraP2 26.3.1", "known_error": "In our tests on 28 metals, its plasma frequencies missed the measured ones by 13% in the median and were mostly too high, most of all in the magnets Fe and FeSn, at 1.7 and 2.6 times the measured."}, "notes": ["BoltzTraP2 interpolated the bands from 180 irreducible k-points. The sums over the Fermi surface are at 300 K, without spin–orbit coupling. The plasma frequency is Drude's, unscreened. All electrons are taken to have one mean free path λ, which isn't calculated. Correlations that make electrons heavier are left out."], "structure": {"cell": {"a": 4.279, "c": 11.479}, "sites": [["Sr", "2a", 0, 0, 0], ["Zn", "2a", 0, 0, 0.3885], ["Al", "2a", 0, 0, 0.6127], ["Al", "4b", 0, 0.5, 0.2553]], "relaxed_in": "r²SCAN", "starting_structure": "a calculated one from the Alexandria database"}, "values": {"plasma_frequency_eV": 4.66, "rms_fermi_velocity_1e5_m_per_s": 8.38, "resistivity_times_mean_free_path_1e-16_ohm_m2": 21.3, "lowest_plasma_frequency_eV": 2.48, "highest_plasma_frequency_eV": 5.44, "resistivity_times_mean_free_path_along_best_axis_1e-16_ohm_m2": 16.2, "resistivity_times_mean_free_path_along_worst_axis_1e-16_ohm_m2": 55.9}, "ground_state": {"method": "r²SCAN", "program": "dft", "energy_above_hull_meV_per_atom": 0, "magnetic_order": "none"}, "notes_on_the_results": {"notes": ["The plasma frequency is 5.44 eV in the ab plane and 2.48 along c, with a root mean square of 4.66. On their own k-mesh, these sums have 0.25 states per eV and atom at the Fermi level.", "The resistivity times λ is 16.2 × 10⁻¹⁶ Ω m² in the ab plane and 55.9 along c, with a harmonic mean of 21.3."]}, "run_times": {"this_property": ["r²SCAN single point with band energies, 3 runs (5 atoms, 512 k-points): from 15 s (bands at 87 k-points) to 19 s (bands at 320 k-points) on 4 vCPUs (AMD EPYC), summing to 49 s.", "BoltzTraP2, band interpolation and Boltzmann transport, 2 runs (5 atoms): 10 s (3 bands, 180 irreducible k-points) and 14 s (4 bands, 87 irreducible k-points) on 4 vCPUs (AMD EPYC).", "Together these used 4.9 vCPU-minutes."]}}